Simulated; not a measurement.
{"formula": "Ta3Pt2N", "space_group": "P4_132", "property": "orbital make-up of the electronic states", "method": {"name": "r²SCAN, with Löwdin's projections of the states", "program": "our DFT code", "known_error": "In our tests on 61 crystals, our DFT code and VASP agreed within 0.05 eV on a centre and 1 point on a share nine times in ten, but another choice of orbitals often changes a share by 10 to 60% of itself, and typically moves a centre by 0.1 eV, or by 0.3 for an early metal's d and 0.7 for a metal's p."}, "notes": ["Our DFT code projects the states on free atoms' orbitals, made orthogonal by Löwdin's method, and our own script averages over energy, so counts and shares are approximate.", "A shell's centre is the mean energy of the middle 80% of its filled states, over all its element's atoms, and its marks are the means around their 10% and 90% points. Its count includes its share of the bonds, so a formally empty shell has one too.", "What a shell has below the lowest energy that is counted, as in the 2s bands of N, O and F, is left out, so its count can be short.", "Energies are from the Fermi level, and states are counted down to −12 eV. A shell may have gaps between its marks, so its centre is a mean and needn't be a level. Weight in a distant band can pull a mark far out, and the centre too.", "Densities of states are of both spins, and are converged to about 5%, except beside narrow peaks and in dips. Those at the Fermi level are averaged over about 0.1 eV, so beside a steep edge they take in its tail.", "The rest of the states lies in shells that aren't named, such as most elements' outer s, or in no orbital, as between the atoms. Most metals' empty p shells aren't projected on, so their neighbours' counts and shares take in part of that weight.", "These states are calculated without spin–orbit coupling, which would split Pt 5d and Ta 5d."], "structure": {"cell": {"a": 7.01}, "sites": [["Ta", "12d", 0.125, 0.2028, 0.4528], ["Pt", "8c", 0.0584, 0.0584, 0.0584], ["N", "4a", 0.375, 0.375, 0.375]], "relaxed_in": "r²SCAN", "starting_structure": "a calculated one from the Alexandria database"}, "values": {"filled_shells": {"Ta 5d": {"electrons_per_atom": 3.8, "centre_eV": -3.07, "lower_mark_eV": -6.8, "upper_mark_eV": -0.5}, "Pt 5d": {"electrons_per_atom": 8.8, "centre_eV": -4.13, "lower_mark_eV": -6.0, "upper_mark_eV": -1.5}, "N 2p": {"electrons_per_atom": 4.1, "centre_eV": -5.97, "lower_mark_eV": -7.9, "upper_mark_eV": -3.1}}, "states_at_the_fermi_level_per_eV_per_atom": 0.55, "mean_states_per_eV_per_atom_in_ranges_from_the_fermi_level": {"−1.5 to 0 eV": 0.65, "−0.3 to 0 eV": 0.53, "0 to 0.3 eV": 0.6, "0 to 1.5 eV": 0.44}, "shares_at_the_fermi_level_percent": {"Ta 5d": 65, "Pt 5d": 23, "N 2p": 3, "the rest": 9}, "states_at_the_fermi_level_per_eV_per_atom_of_its_element": {"Ta 5d": 0.71, "Pt 5d": 0.38, "N 2p": 0.088}}, "ground_state": {"method": "r²SCAN", "program": "our DFT code", "energy_above_hull_meV_per_atom": 37, "magnetic_order": "none"}, "notes_on_the_results": {"notes": ["Within 1.5 eV of the Fermi level the density of states, per eV and atom and averaged over about 0.1 eV, is highest (1.04) at the lower end of that range. Within 1.5 eV of the Fermi level it is lowest (0.20) at +1.35 eV."]}, "run_times": {"this_property": ["Our DFT code, r²SCAN single point with density of states (24 atoms, 5×5×5 k-mesh, 10×10×10 k-mesh for the density of states): 1.9 min on 16 vCPUs (Intel Xeon)."]}}